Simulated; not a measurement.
{"formula": "AgScV2O7", "space_group": "C2", "property": "effective masses", "method": {"name": "r²SCAN without spin–orbit coupling or phonons, as the bare bands' conductivity masses, averaged over each edge's carriers at 300 K", "program": "The DFT code and BoltzTraP2 26.3.1", "known_error": "We have no test on bands as narrow as its holes', whose masses depend strongly on the functional, and whose real carriers often hop as small polarons, while in our tests the electrons' masses of 12 semiconductors were 8% off HSE06's."}, "notes": ["A carrier's mass is the harmonic mean over directions.", "The distance to the next band is the least at one k-point, among the states within 0.1 eV of the edge.", "Coordinates of k are in the reciprocal axes of the conventional cell.", "The remaining notes are on the crystal's structure and ground state.", "r²SCAN puts Cu's and Ag's filled d levels too high, so such a compound's gap is typically 0.8 to 1.5 eV too narrow, and can close."], "values": {"electron_mass_mₑ": 2.9, "electron_masses_by_direction_mₑ": {"at 14° from a": 1.7, "at 14° from the normal to the ab plane": 2.7, "along b": 18}, "electron_density_of_states_mass_mₑ": 5.1, "effective_density_of_conduction_states_at_300_K_per_cm3": 2.9e+20, "conduction_bottom_at": "near k = (0.47, 0, 0)", "distance_to_the_next_conduction_band_eV": 0.05, "hole_mass_mₑ": 3.1, "hole_masses_by_direction_mₑ": {"at 23° from [101]": 1.9, "along b": 4.1, "along [10−1]": 5.3}, "hole_density_of_states_mass_mₑ": 3.1, "effective_density_of_valence_states_at_300_K_per_cm3": 1.3e+20, "valence_top_at": "zone-boundary point k = (0, 0, 0.5)", "distance_to_the_next_valence_band_eV": 0.65}, "structure": {"cell": {"a": 7.296, "b": 8.554, "c": 4.951, "beta": 103.48}, "sites": [["Ag", "2a", 0, 0, 0], ["Sc", "2a", 0, 0.6077, 0], ["V", "4c", 0.2082, 0.2661, 0.4141], ["O", "2b", 0, 0.1931, 0.5], ["O", "4c", 0.1252, 0.7846, 0.2859], ["O", "4c", 0.1613, 0.4393, 0.2528], ["O", "4c", 0.2239, 0.635, 0.8028]], "relaxed_in": "r²SCAN", "starting_structure": "a calculated one from the Open Quantum Materials Database"}, "ground_state": {"method": "r²SCAN", "program": "dft", "energy_above_hull_meV_per_atom": 0, "magnetic_order": "none"}, "run_times": {"this_property": ["r²SCAN single point with band energies, 3 runs (11 atoms, 60 k-points): from 9 s (bands at 1 k-point) to 22 s (bands at 87 k-points) on 4 vCPUs (AMD EPYC), summing to 53 s.", "r²SCAN single point with band energies, 3 runs (11 atoms, 60 k-points): from 14 s (bands at 298 k-points) to 20 s (bands at 320 k-points) on 16 vCPUs (AMD EPYC), summing to 51 s.", "BoltzTraP2, band interpolation and Boltzmann transport (11 atoms, 4 bands, 459 irreducible k-points): 8 s on 4 vCPUs (Intel Xeon).", "Together these used 18 vCPU-minutes."]}}